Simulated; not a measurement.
{"subject": "Diffusion of one Ge adatom on bare CoSi₂(111), ending in a Si–Co–Si trilayer", "series": ["Adatoms on bare CoSi₂(111), ending in a Si–Co–Si trilayer, in which the adatom changes", "Ge adatoms on bare faces of compounds and semiconductors, in which the substrate changes"], "substrate": "The cell has Co₂₇Si₅₄ and one adatom, in 11.26 × 11.26 Å at 120°, and is 23.1 Å high. The slab was cut from the bulk crystal, with 3 Si–Co–Si trilayers. The lowest is held at the bulk's places. Its lattice constants are r²SCAN+rVV10's. The clean slab was relaxed in each semilocal method, also from one random shake, which found nothing lower by over 0.02 eV.", "method": {"r²SCAN+rVV10": "Plane-wave PAW in the DFT code, with a cutoff of 510 eV (the middle of a smooth one), 3 × 3 k-points centred on Γ, Gaussian smearing of 0.15 eV extrapolated to zero, and a dipole correction. Sites and saddles were run without spin, unless a test of each found a lower magnetic state. Each site and saddle is converged to 0.03 eV/Å on DFT's own forces, and each saddle's DFT curvature along its path is negative or nearly zero, unless a doubt says otherwise. Forces had an SCF tolerance of 1e-6 eV an atom, which is looser than the default. Each energy had the default, and the program's search for lower electronic states.", "rev-vdW-DF2": "Converged in the same way in the same cell, with a cutoff of 420 eV. Its points began at r²SCAN+rVV10's, and it had no search of its own for other sites or paths.", "RPBE": "Converged in the same way in the same cell, with a cutoff of 420 eV. Its points began at r²SCAN+rVV10's, and it had no search of its own for other sites or paths.", "search": "The learned potential PET-OMat-S v1.0.0, corrected to this case's 13 r²SCAN+rVV10 points, proposed the structures. From 7 unlike places it found 2 sites and traced 2 paths between sites. Exchange with the surface's atoms isn't covered. Every energy here is DFT's, but which sites a saddle joins, and the stability of each point in other directions, rest on that corrected potential.", "left_out": "The energies have no zero-point or thermal part, and no spin–orbit coupling. The cell is neutral, and the surface has no defects but those named."}, "known_errors": ["Against 87 measured barriers on flat faces, mostly of metals, r²SCAN+rVV10's median error is 26% (0.08 eV), more often too high than too low, which misses our mark of 20%. Between cases that share an adatom or a substrate and differ by over 0.1 eV, it has the right order in 169 of 186 pairs, with a mean error of 47% of the mean difference. The measurements have errors too, and those of different laboratories sometimes differ severalfold. Only 9 of them aren't on metals (Ge(001), Si(001), TiO2(110), graphene), and there the median error is 31% (0.09 eV), or 26% in PBEsol.", "Against 26 measured adsorption energies of metal atoms, nearly all on metals, r²SCAN+rVV10's median error is 26% (0.53 eV; always guessing the measured median gives 15%), and it binds too strongly in 21. That misses our mark of 10%.", "A harder search from other starts, begun on another potential, was made for 19 random cases of this sort (4 slower ones, on the less symmetric faces above all, had not ended, and may do worse). It changed 1 of 18 barriers by over 0.03 eV (+0.12 eV), and 3 more had a value in only one of the searches. Rearranged structures are only met by chance, and it met one over 0.1 eV below the usual search's lowest in 4 of those cases. In one its lowest site was 0.1 eV (3%) lower.", "Thicker or wider slabs of this sort weren't tried with an adatom."], "meanings": "An adsorption energy is from the clean slab and the free atom, and is negative where the atom binds. A barrier for hopping is the highest saddle on the lowest route that was found from the adatom's lowest site to a copy of it, less that site's energy. A structure counts as rearranged, and not as a site, if an atom of the slab has left its place, or if the adatom lies over 2 Å below where it would touch the slab from above (by covalent radii).", "energies_eV": {"barrier for hopping, in the easiest direction": {"r²SCAN+rVV10": 0.627, "rev-vdW-DF2": 0.592, "RPBE": 0.662}, "adsorption energy": {"r²SCAN+rVV10": -4.778, "rev-vdW-DF2": -4.536, "RPBE": -4.108}}, "agreement_between_methods": ["The barrier for hopping spans 0.070 eV among these 3 methods, or 11% of their mean size.", "The adsorption energy spans 0.670 eV among these 3 methods, or 15% of their mean size.", "They agree on the sign of each energy that more than one of them gives."], "rates_per_second": {"about": "At 25, 100, 250 and 400 °C, for crossing one copy of that saddle from the site that its barrier counts from, by transition-state theory with no tunnelling or recrossing. Every method takes r²SCAN+rVV10's prefactors, which treat the adatom alone, on a held slab, as a quantum harmonic oscillator. The prefactors haven't been checked against measurements, and an error of 0.1 eV in a barrier changes a rate 49-fold at 25 °C and 5.6-fold at 400 °C.", "hopping, in the easiest direction": {"prefactor": "2.5e12, 2.5e12, 2.5e12, 2.5e12 (from vibrations of 3.0, 3.0 and 3.9 THz at the site, and 2.6 and 5.4 THz across the saddle)", "r²SCAN+rVV10": "6.2e1, 8.4e3, 2.2e6, 5.0e7", "rev-vdW-DF2": "2.4e2, 2.5e4, 4.9e6, 9.1e7", "RPBE": "1.6e1, 2.8e3, 1.0e6, 2.7e7", "fastest_over_slowest": "15, 8.8, 4.7, 3.3"}}, "routes_in_r²SCAN+rVV10": {"barrier for hopping, in the easiest direction": "Routes of this height span the whole plane. On the corrected potential one of them has 2 moves, of 2.2 and 2.2 Å, and advances by (-3.8, 0.0) Å."}, "sites_and_saddles_in_r²SCAN+rVV10": {"lowest site": {"nearest_neighbours_A": "3 Si at 2.62, 3 Co at 2.84, 1 Si at 2.88", "height_over_the_clean_slab's_outermost_atom_A": 1.31, "most_displaced_atom_of_the_slab": "Si, by 0.10 Å", "adatom's_Bader_charge_e": 0.24, "adatom's_Hirshfeld_moment_muB": 0.0, "change_in_the_work_function_eV": -0.23, "atoms_around_the_adatom_A": "Ge 0.00 0.00 0.00; Si 1.97 1.13 -1.31; Si -1.97 1.13 -1.31; Si 0.00 -2.27 -1.31; Co 0.00 2.09 -1.92; Co 1.81 -1.05 -1.92; Co -1.81 -1.05 -1.92; Si 0.00 0.00 -2.88"}, "saddle of the hop": {"energy_over_the_lowest_site_eV": 0.627, "nearest_neighbours_A": "1 Co at 2.36, 2 Si at 2.61", "height_over_the_clean_slab's_outermost_atom_A": 1.64, "most_displaced_atom_of_the_slab": "Si, by 0.04 Å", "adatom's_Bader_charge_e": 0.26, "adatom's_Hirshfeld_moment_muB": 0.0, "change_in_the_work_function_eV": -0.12, "adatom's_rough_share_of_the_motion_along_the_path": 0.92, "atoms_around_the_adatom_A": "Ge 0.00 0.00 0.00; Co 0.34 -0.20 -2.32; Si 0.35 2.00 -1.63; Si -1.56 -1.30 -1.63; Si 2.22 -1.28 -1.61; Si -1.53 0.88 -3.13; Si 2.20 0.89 -3.13; Si 0.33 -2.35 -3.13; Co -1.54 3.04 -2.30; Co -3.41 -0.19 -2.30"}, "other site 1": {"energy_over_the_lowest_site_eV": 0.596, "nearest_neighbours_A": "1 Co at 2.37", "height_over_the_clean_slab's_outermost_atom_A": 1.58, "most_displaced_atom_of_the_slab": "Co, by 0.12 Å", "adatom's_Bader_charge_e": 0.23, "adatom's_Hirshfeld_moment_muB": 0.0, "change_in_the_work_function_eV": -0.09, "atoms_around_the_adatom_A": "Ge 0.00 0.00 0.00; Co 0.00 0.00 -2.37; Si 0.00 2.16 -1.56; Si 1.88 -1.09 -1.56; Si -1.88 -1.09 -1.56; Si 1.87 1.08 -3.08; Si -1.88 1.08 -3.08; Si 0.00 -2.17 -3.08"}}, "clean_surface": {"work_function_eV": {"r²SCAN+rVV10": 5.36, "rev-vdW-DF2": 5.28, "RPBE": 5.04}}, "free_atom": {"moment_muB": {"r²SCAN+rVV10": 2.0, "rev-vdW-DF2": 2.0, "RPBE": 2.0}}, "run_times": ["r²SCAN+rVV10 relaxation of a clean slab (81 atoms): 831 s on 16 vCPUs (AMD EPYC).", "search for sites and paths on the learned potential PET-OMat-S v1.0.0 (82 atoms): 97 s on 8 vCPUs (AMD EPYC).", "r²SCAN+rVV10 single points that steer the search in the DFT code, 3 runs (82 atoms): 11 to 16 s each on one H100.", "search for sites and paths on the learned potential PET-OMat-S v1.0.0, corrected to the DFT points so far, 4 runs (82 atoms): 67 to 159 s each on 8 vCPUs (AMD EPYC, Intel Xeon).", "r²SCAN+rVV10 points that settle a minimum, and its search for lower states, in the DFT code, 2 runs (82 atoms): 40 to 47 s each on one H100.", "r²SCAN+rVV10 points that settle a saddle, and its search for lower states, in the DFT code (82 atoms): 57 s on one H100.", "r²SCAN+rVV10 single point of a clean slab, with the search for lower states, in the DFT code (81 atoms): 349 s on 16 vCPUs (AMD EPYC).", "r²SCAN+rVV10 states of a free atom in the DFT code (1 atoms): 141 s on 8 vCPUs (AMD EPYC).", "r²SCAN+rVV10 single points for the adatom's vibrations in the DFT code, 2 runs (82 atoms): 21 to 25 s each on one H100.", "rev-vdW-DF2 relaxation of a clean slab, 2 runs (81 atoms): 42 to 301 s each on 16 vCPUs (AMD EPYC).", "rev-vdW-DF2 single point of a clean slab, with the search for lower states, in the DFT code (81 atoms): 312 s on 16 vCPUs (AMD EPYC).", "rev-vdW-DF2 states of a free atom in the DFT code (1 atoms): 137 s on 8 vCPUs (AMD EPYC 9755).", "rev-vdW-DF2 points that settle a minimum, and its search for lower states, in the DFT code (82 atoms): 40 s on one H100.", "rev-vdW-DF2 points that settle a saddle, and its search for lower states, in the DFT code (82 atoms): 42 s on one H100.", "RPBE relaxation of a clean slab, 2 runs (81 atoms): 31 to 265 s each on 16 vCPUs (AMD EPYC, Intel Xeon).", "RPBE single point of a clean slab, with the search for lower states, in the DFT code (81 atoms): 216 s on 16 vCPUs (AMD EPYC).", "RPBE states of a free atom in the DFT code (1 atoms): 73 s on 8 vCPUs (AMD EPYC 9755).", "RPBE points that settle a minimum, and its search for lower states, in the DFT code (82 atoms): 34 s on one H100.", "RPBE points that settle a saddle, and its search for lower states, in the DFT code (82 atoms): 33 s on one H100."]}